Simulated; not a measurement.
{"formula": "La2FeIr2", "space_group": "Immm", "property": "orbital make-up of the electronic states", "method": {"name": "r²SCAN, with Löwdin's projections of the states", "program": "our DFT code", "known_error": "In our tests on 61 crystals, our DFT code and VASP agreed within 0.05 eV on a centre and 1 point on a share nine times in ten, but another choice of orbitals often changes a share by 10 to 60% of itself, and typically moves a centre by 0.1 eV, or by 0.3 for an early metal's d and 0.7 for a metal's p."}, "notes": ["Our DFT code projects the states on free atoms' orbitals, made orthogonal by Löwdin's method, and our own script averages over energy, so counts and shares are approximate.", "A shell's centre is the mean energy of the middle 80% of its filled states, over all its element's atoms, and its marks are the means around their 10% and 90% points. Its count includes its share of the bonds, so a formally empty shell has one too.", "Energies are from the Fermi level, and states are counted down to −12 eV, or −17 for La 5d. A shell may have gaps between its marks, so its centre is a mean and needn't be a level. Weight in a distant band can pull a mark far out, and the centre too.", "Densities of states are of both spins, and are converged to about 5%, except beside narrow peaks and in dips. Those at the Fermi level are averaged over about 0.1 eV, so beside a steep edge they take in its tail.", "The rest of the states lies in shells that aren't named, such as most elements' outer s, or in no orbital, as between the atoms. Most metals' empty p shells aren't projected on, so their neighbours' counts and shares take in part of that weight.", "The d shell of La is wide enough to take in part of the neighbours' states, so its weight in the filled states and at the Fermi level can be too high.", "The f shell of La is empty in the free atom, so its count is mixed in from other states, and its weight in the filled states and at the Fermi level depends much on the projection.", "These states are calculated without spin–orbit coupling, which would split Ir 5d.", "The remaining notes are on the crystal's structure and ground state.", "r²SCAN puts the magnetic metals Cr, Fe and Co too low in energy beside many of their compounds, so one that has been made can seem unstable, most of all where that element is among its competing phases.", "r²SCAN can give a metal moments that are too large, or that the real one lacks, and can choose the wrong order."], "values": {"filled_shells": {"La 5d": {"electrons_per_atom": 2.2, "centre_eV": -2.65, "lower_mark_eV": -4.9, "upper_mark_eV": -0.4}, "La 4f": {"electrons_per_atom": 0.2, "centre_eV": -2.13, "lower_mark_eV": -3.9, "upper_mark_eV": -0.4}, "Fe 3d": {"electrons_per_atom": 6.5, "centre_eV": -3.35, "lower_mark_eV": -4.7, "upper_mark_eV": -1.0}, "Ir 5d": {"electrons_per_atom": 8.0, "centre_eV": -2.75, "lower_mark_eV": -4.3, "upper_mark_eV": -1.4}}, "states_at_the_fermi_level_per_eV_per_atom": 0.67, "mean_states_per_eV_per_atom_in_ranges_from_the_fermi_level": {"−1.5 to 0 eV": 0.73, "−0.3 to 0 eV": 0.61, "0 to 0.3 eV": 0.66, "0 to 1.5 eV": 1.04}, "shares_at_the_fermi_level_percent": {"La 5d": 40, "Fe 3d": 18, "Ir 5d": 16, "La 4f": 4, "the rest": 22}, "states_at_the_fermi_level_per_eV_per_atom_of_its_element": {"La 5d": 0.66, "La 4f": 0.064, "Fe 3d": 0.6, "Ir 5d": 0.27}}, "structure": {"cell": {"a": 4.164, "b": 5.902, "c": 8.898}, "sites": [["La", "4i", 0, 0, 0.3039], ["Fe", "2b", 0, 0.5, 0.5], ["Ir", "4g", 0, 0.2464, 0]], "relaxed_in": "r²SCAN", "starting_structure": "a calculated one from the Alexandria database"}, "ground_state": {"method": "r²SCAN", "program": "our DFT code", "energy_above_hull_meV_per_atom": 63, "magnetic_order": "antiferromagnetic"}, "notes_on_the_results": {"notes": ["Within 1.5 eV of the Fermi level the density of states, per eV and atom and averaged over about 0.1 eV, is highest (1.53) at +1.45 eV. Within 1.5 eV of the Fermi level it is lowest (0.47) at −0.45 eV."]}, "run_times": {"this_property": ["Our DFT code, r²SCAN single point with density of states (10 atoms, 245 k-points, 1,440-point k-mesh for the density of states, spin-polarised): 3.1 min on 16 vCPUs (Intel Xeon)."]}}